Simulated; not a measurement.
{"formula": "CuInZrSe2S", "space_group": "Cmcm", "property": "relaxed structure and formation energy", "method": {"name": "r²SCAN", "program": "dft", "known_error": "On compounds other than oxides and halides in our tests, it missed measured formation enthalpies by 0.06 eV per atom and volumes by 1.6% on average. Its competing phases and elements may have used any of our builds. Put on one zero, their energies agreed within 0.13 meV per atom in nine of ten, but about one magnetic run in fifty ended in another state."}, "notes": ["A learned potential took the relaxation's first steps, and DFT finished it. No distortion of lower symmetry was looked for, except any that an order of spins or orbitals brings, so the crystal may be unstable against one.", "The hull is built from a list of measured and predicted phases of these elements, in the same method. Most of those were relaxed by a learned potential and then loosely by DFT, which in a few left the potential's cell as it was.", "In our tests the cohesive energies of 22 transition metals missed by 0.4 eV per atom on average, and a compound carries its elements' errors in proportion.", "Our list of phases has no other structure of this formula, so none was compared.", "r²SCAN puts Cu's and Ag's filled d levels too high, so such a compound's gap is typically 0.6 to 1.1 eV too narrow, and can close."], "caution": "Some of these results are doubtful; see the notes after them.", "values": {"formation_energy_eV_per_atom": -1.025, "energy_above_hull_meV_per_atom": 48, "cohesive_energy_eV_per_atom": 4.36, "band_gap_eV": 0.42, "gap_is_direct": true, "least_direct_gap_eV": 0.42, "density_g_per_cm3": 5.69, "volume_Å3_per_atom": 22.37, "magnetic_order": "none", "dimensions_of_bonding": 3, "is_polar": false, "nearest_neighbours_Å": {"Cu–S": 2.32, "Cu–Se": 2.41, "Zr–S": 2.61, "In–S": 3.13}, "neighbours": {"Cu": "2 S at 2.32 Å, 2 Se at 2.41 Å and 4 Zr at 3.16 Å [CuS₂Se₂ tetrahedron]", "In": "2 S at 3.13 Å and 6 Se (2 at 3.31 and 4 at 3.35 Å)", "Zr": "2 S at 2.61 Å, 4 Se at 2.72 Å and 4 Cu at 3.16 Å [ZrS₂Se₄ octahedron]", "Se": "1 Cu at 2.41 Å, 2 Zr at 2.72 Å and 3 In (1 at 3.31 and 2 at 3.35 Å)", "S": "2 Cu at 2.32 Å (110° apart), 2 Zr at 2.61 Å and 2 In at 3.13 Å"}, "shortest_distances_of_other_pairs_Å": {"Cu–Cu": 3.81, "In–In": 3.81, "Zr–Zr": 3.81, "Cu–In": 3.82}, "lowest_mixture_of_other_formulas": [{"formula": "InSe", "space_group": "P6_3/mmc", "share_of_atoms": 0.333, "formation_energy_eV_per_atom": -0.682, "structure_is_from": "the Materials Project"}, {"formula": "CuZr2S4", "space_group": "Fd-3m", "share_of_atoms": 0.292, "formation_energy_eV_per_atom": -1.546, "structure_is_from": "the Materials Project"}, {"formula": "ZrSe2", "space_group": "P-3m1", "share_of_atoms": 0.25, "formation_energy_eV_per_atom": -1.577, "structure_is_from": "the Materials Project"}, {"formula": "Cu", "share_of_atoms": 0.125}], "energy_above_that_mixture_meV_per_atom": 48}, "structure": {"cell": {"a": 3.806, "b": 14.279, "c": 9.879}, "sites": [["Cu", "4c", 0, 0.4661, 0.25], ["In", "4c", 0, 0.7334, 0.25], ["Zr", "4a", 0, 0, 0], ["Se", "8f", 0, 0.3688, 0.0506], ["S", "4c", 0, 0.0593, 0.25]], "relaxed_in": "r²SCAN", "before_relaxation": {"source": "a calculated one from the Open Quantum Materials Database", "space_group": "Cmcm", "cell": {"a": 3.806, "b": 14.295, "c": 9.848}, "sites": [["Cu", "4c", 0, 0.4676, 0.25], ["In", "4c", 0, 0.7397, 0.25], ["Zr", "4a", 0, 0, 0], ["Se", "8f", 0, 0.3669, 0.0505], ["S", "4c", 0, 0.062, 0.25]]}}, "notes_on_the_results": {"notes": ["With a gap as narrow as this crystal's, r²SCAN can put the wrong valley lowest, as it does in Ge.", "Through its 2 Se and 2 S, Cu shares edges with 3 In and 4 Zr, and corners with 2 Cu (Cu–S–Cu 110°) and 4 In. Through its 6 Se and 2 S, In shares faces with 2 In, edges with 3 Cu, 4 In and 6 Zr, and corners with 4 Cu and 4 Zr. Through its 4 Se and 2 S, Zr shares edges with 4 Cu, 6 In and 2 Zr, and corners with 4 In and 2 Zr (Zr–S–Zr 142°).", "The formation energy is relative to fcc Cu, tetragonal In, ω-Zr (lower in r²SCAN than its usual form), trigonal Se and orthorhombic S₈.", "No moments survive from a start with parallel spins.", "The band gap is direct, at Γ."]}, "run_times": {"relaxation_and_ground_state": ["The learned potential PET-MAD, first guess at the structure, which DFT may not use (12 atoms): 19 s on 4 vCPUs (Intel Xeon).", "r²SCAN single point, 2 runs (12 atoms): 18 s (48 k-points, spin-polarised) and 25 s (192 k-points) on 4 vCPUs (AMD EPYC).", "r²SCAN relaxation, 2 runs (12 atoms): 7 s (144 k-points, 2 steps) and 21 s (80 k-points, 7 steps) on 16 vCPUs (AMD EPYC).", "r²SCAN single point with band energies (12 atoms, 96 k-points, bands at 99 k-points): 14 s on 16 vCPUs (AMD EPYC).", "r²SCAN single point with band energies (12 atoms, 96 k-points, bands at 4 k-points): 13 s on 4 vCPUs (AMD EPYC).", "Together these used 16 vCPU-minutes."]}}